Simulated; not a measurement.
{"formula": "MgZn4Ga4", "space_group": "I4/mmm", "property": "electric field gradients and quadrupole couplings", "method": {"name": "r²SCAN", "program": "dft", "known_error": "In our tests on 74 crystals, 83 quadrupole couplings of various elements lay typically 10% from the measured ones, and within 25% four times in five, though small ones can be far off."}, "notes": ["The gradients are for atoms at rest. Vzz is the tensor's principal value of largest size. A coupling is the size of eQVzz/h, for the isotope's tabulated quadrupole moment Q (Stone, IAEA, INDC(NDS)-0833, 2021)."], "caution": "Some of these results are doubtful; see the notes after them.", "structure": {"cell": {"a": 8.599, "c": 3.964}, "sites": [["Mg", "2a", 0, 0, 0], ["Zn", "8i", 0.3435, 0, 0], ["Ga", "8h", 0.3274, 0.3274, 0]], "relaxed_in": "r²SCAN", "starting_structure": "a calculated one from the Alexandria database"}, "values": {"sites": {"Mg": {"Vzz_1e21_V_per_m2": 0.13, "asymmetry": 0.0, "isotope": "25Mg", "quadrupole_coupling_size_MHz": 0.648, "highest_NQR_line_MHz": 0.194}, "Zn": {"Vzz_1e21_V_per_m2": -0.87, "asymmetry": 0.29, "isotope": "67Zn", "quadrupole_coupling_size_MHz": 2.57, "highest_NQR_line_MHz": 0.759}, "Ga": {"Vzz_1e21_V_per_m2": -2.12, "asymmetry": 0.76, "Vzz_axis": "along c", "isotope": "69Ga", "quadrupole_coupling_size_MHz": 8.77, "highest_NQR_line_MHz": 4.79}}}, "ground_state": {"method": "r²SCAN", "program": "dft", "energy_above_hull_meV_per_atom": 98, "magnetic_order": "none"}, "notes_on_the_results": {"notes": ["By Löwdin's projections, Ga's p orbital along the axis of Vzz holds 0.91 electrons, and the two across it 0.86 each on average. These counts move charge from anions to cations, so they compare only between sites with like neighbours, and to about 0.03 electron. In our tests an imbalance of under 0.2 electron followed the gradient poorly.", "At Mg and Zn, a coarser mesh of k-points may change the gradient by up to a quarter, or by 0.04 × 10²¹ V/m² where it is small."]}, "run_times": {"this_property": ["r²SCAN single point with electric field gradients (9 atoms, 3,000 k-points): 15 s on 16 vCPUs (AMD EPYC).", "r²SCAN single point with electric field gradients (9 atoms, 1,296 k-points): 16 s on 4 vCPUs (AMD EPYC).", "r²SCAN single point (9 atoms, 648 k-points): 17 s on 4 vCPUs (AMD EPYC).", "Together these used 6.2 vCPU-minutes."]}}